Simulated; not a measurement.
{"formula": "CuSi2P3", "space_group": "Cc", "property": "surface energy and band edges", "of": {"face": "(1 1 0)", "terminations": ["half a plane of Cu, with P at 0.22 Å beneath it as cut", "half a plane of Cu, with P at 0.64 Å and Cu at 0.91 Å beneath it as cut"]}, "method": {"name": "r²SCAN on a slab, with HSE06 for the band edges that are marked so", "program": "dft", "known_error": "We haven't tested such a face's values against measurement."}, "notes": ["The surface stress is rough: in our test on one face of a metal, it went from 0.8 to 1.9 N/m with the mesh and the thickness.", "The cut leaves half of one plane on each side, and a face that ends in a whole plane can have very different values.", "The cut breaks 7.4 Cu–P (2.25 to 2.27 Å) and 5.0 Si–P (2.21 to 2.30 Å) bonds per nm², for the two new faces together.", "The slab's two sides differ, so its energy and stress are their means, and any pair of numbers is in the order of the terminations.", "The slab is bare and stoichiometric. A learned potential (PET-OMat) chose its cut and starting positions, from which r²SCAN relaxed it, with its middle held. A reconstruction may have been missed."], "caution": "Some of these results are doubtful; see the notes after them.", "structure": {"cell": {"a": 6.383, "b": 11.104, "c": 6.389, "beta": 109.06}, "sites": [["Cu", "4a", 0, 0.0859, 0], ["Si", "4a", 0.0054, 0.249, 0.497], ["Si", "4a", 0.4834, 0.0824, 0.4958], ["P", "4a", 0.1176, 0.0832, 0.3729], ["P", "4a", 0.1245, 0.2526, 0.8769], ["P", "4a", 0.1267, 0.4183, 0.374]], "relaxed_in": "r²SCAN", "starting_structure": "a calculated one from the Alexandria database", "slab": {"atoms": 72, "thickness_A": 15.9, "surface_cell": {"a": 8.28, "b": 9.75, "gamma": 90.1}}}, "values": {"mean_surface_energy_J_per_m2": 1.13, "ionisation_energy_eV": null, "electron_affinity_eV": null, "mean_tensile_surface_stress_averaged_over_directions_N_per_m": 1.4, "outer_atoms_move_out_from_slab_middle_A": [{"Cu": -0.58}, {"Cu": -0.7}]}, "ground_state": {"method": "r²SCAN", "program": "dft", "energy_above_hull_meV_per_atom": 0, "magnetic_order": "none"}, "notes_on_the_results": {"notes": ["Once relaxed, the slab seems to have an electric field inside, which tilts its levels from one face to the other. So its levels are unreliable, and aren't given as values.", "Relaxing forms new P–P bonds of 2.36 Å.", "It moves P atoms by up to 1.1 Å, so the values are of a face that has rearranged, and may no longer end as it was cut.", "The slab has next to no gap, because its faces have states of their own or charge passes between them. Moments or a larger reconstruction could open a gap and lower the energy.", "Another cut of this face gives 1.12 J/m², as the mean of its two sides.", "The remaining notes are on the crystal's structure and ground state.", "At its size, the gap in r²SCAN is typically 20 to 40% too narrow, by our tests, and can be under half the real one."]}, "run_times": {"this_property": ["The learned potential PET-OMat, first guess at the structure, which DFT may not use (12 atoms): 9 s on 4 vCPUs (AMD EPYC).", "The learned potential PET-OMat, screening and relaxations of candidate slabs, 4 runs (at most 128 atoms): from 84 s (1 face) to 5.6 min (15 faces) on 16 vCPUs, summing to 12 min.", "r²SCAN relaxation in a fixed cell, 11 runs (cell with vacuum): from 17 s (24 atoms, 16 k-points, 6 steps) to 2.5 min (60 atoms, 30 k-points, 6 steps) on 16 vCPUs (AMD EPYC), summing to 11 min.", "r²SCAN single point, 24 runs: from 14 s (24 atoms, 16 k-points, cell with vacuum) to 5.3 min (72 atoms, 42 k-points, cell with vacuum) on 16 vCPUs, summing to 30 min.", "r²SCAN single point, 5 runs: from 19 s (12 atoms, 175 k-points) to 34 s (12 atoms, 160 k-points) on 4 vCPUs, summing to 2.2 min.", "r²SCAN single point with band energies, 2 runs (cell with vacuum): 48 s (36 atoms, 25 k-points, bands at 20 k-points) and 3.0 min (72 atoms, 42 k-points, bands at 17 k-points) on 16 vCPUs (AMD EPYC).", "r²SCAN single point with band energies, 2 runs (12 atoms, bands at 1 k-point): 15 s (80 k-points) and 17 s (100 k-points) on 4 vCPUs (Intel Xeon).", "HSE06 single point with band energies (12 atoms, 80 k-points, bands at 4 k-points): 33 s on 16 vCPUs (AMD EPYC).", "HSE06 single point, 4 runs (cell with vacuum): from 2.4 min (24 atoms, 9 k-points) to 26 min (48 atoms, 9 k-points) on 16 vCPUs (AMD EPYC), summing to 48 min.", "Together these used 28 vCPU-hours.", "These runs were for 5 cuts of its faces together."]}}